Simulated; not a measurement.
{"formula": "Y2In5Ga", "space_group": "Pbam", "property": "Bader charges", "method": {"name": "r²SCAN, with Bader's analysis of the density", "program": "our DFT code", "known_error": "In our tests on over 100 crystals, our DFT code's and VASP's mean charges of an element differed by 0.01 e in the median, and by about 0.3 e at most, in perchlorates, where our DFT code's match a calculation with all the electrons."}, "notes": ["A Bader charge is not an oxidation state: in a salt it's usually smaller, and in an alloy it also counts how the atoms share the space.", "Our own script averages the atoms' charges, and gives any maximum of the density on a bond between two like atoms of a non-metal or metalloid to those atoms.", "Electrons between the atoms, as in an electride, count as an atom's unless the density has a maximum there."], "values": {"mean_charges_e": {"Y": 1.47, "In": -0.46, "Ga": -0.65}, "mean_basin_volumes_Å3": {"Y": 17.0, "In": 26.4, "Ga": 24.0}}, "structure": {"cell": {"a": 6.485, "b": 12.973, "c": 4.517}, "sites": [["Y", "4g", 0.234, 0.38, 0], ["In", "2b", 0, 0, 0.5], ["In", "4g", 0.2405, 0.1258, 0], ["In", "4h", 0.0135, 0.7478, 0.5], ["Ga", "2d", 0, 0.5, 0.5]], "relaxed_in": "r²SCAN", "starting_structure": "a calculated one from the Alexandria database"}, "ground_state": {"method": "r²SCAN", "program": "our DFT code", "energy_above_hull_meV_per_atom": 25, "magnetic_order": "none"}, "run_times": {"this_property": ["Our DFT code, r²SCAN single point with Bader charges (16 atoms, 240 k-points): 19 s on 16 vCPUs (AMD EPYC)."]}}